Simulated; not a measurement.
{"formula": "SrNb(BO3)2", "space_group": "P-1", "property": "a calculation that gave no result", "of": {"calculation": "magnetocrystalline anisotropy", "settings": {"functional": "r2SCAN", "self-consistent": false}}, "method": {"name": "magnetocrystalline anisotropy, for the crystal as relaxed in r²SCAN", "program": "dft"}, "notes": ["The remaining notes are on the crystal's structure and ground state.", "r²SCAN can choose the wrong magnetic order, or give one to a crystal that really has none."], "caution": "The crystal's structure or ground state is in some doubt; see the notes after the results.", "structure": {"cell": {"a": 4.942, "b": 4.985, "c": 6.171, "alpha": 66.95, "beta": 89.84, "gamma": 61.45}, "sites": [["Sr", "1a", 0, 0, 0], ["Nb", "1f", 0.5, 0, 0.5], ["B", "2i", 0.2344, 0.52, 0.7147], ["O", "2i", 0.0612, 0.4288, 0.2798], ["O", "2i", 0.296, 0.7664, 0.711], ["O", "2i", 0.4812, 0.2206, 0.7287]], "relaxed_in": "r²SCAN", "starting_structure": "a calculated one from the Alexandria database"}, "ground_state": {"method": "r²SCAN", "program": "dft", "energy_above_hull_meV_per_atom": 71, "magnetic_order": "ferromagnetic", "kind_of_order_is_decided_in_this_method": false}, "notes_on_the_results": {"notes": ["The anisotropy is not settled, since second variation couldn't be solved, and self-consistent runs alone aren't made for an order of so low a symmetry. The finest k-mesh has 180 points, with a smearing of 0.05 eV.", "The remaining notes are on the crystal's structure and ground state.", "The magnetic order is undecided, since the lowest states are too close to rank with confidence.", "The gap depends on the order: in r²SCAN and on the same k-points, another state, with opposed spins and no net moment, has a gap that is 0.07 eV wider.", "Without a U, the gap in r²SCAN of a compound with moments on an open d shell can be several times too narrow."]}, "run_times": {"this_calculation": ["r²SCAN single point with force-theorem magnetic anisotropy, stopped by an error (10 atoms, 180 k-points, spin-polarised): 27 s on 16 vCPUs (AMD EPYC).", "r²SCAN single point (10 atoms, 180 k-points, spin-polarised): 13 s on 16 vCPUs (AMD EPYC).", "pymatgen, Ewald sums of magnetic dipoles: 1 s on 4 vCPUs (AMD EPYC).", "Together these used 11 vCPU-minutes."]}}